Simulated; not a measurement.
{"formula": "Fr3H2Br", "space_group": "P-3m1", "property": "spin–orbit splittings at the band edges", "method": {"name": "r²SCAN with spin–orbit coupling", "program": "dft", "known_error": "In our tests on 11 semiconductors with no atom heavier than tellurium, r²SCAN's split-off energies were typically 5% under the measured ones (in Carrier and Wei, arXiv:cond-mat/0403409), while its gaps are usually too narrow, and its spin splittings have had only one test against measurement (Sakano et al., arXiv:1205.3005)."}, "notes": ["The bands, and so the gap, were made self-consistent with spin–orbit coupling, with no atom moved.", "The crystal has an inversion, which with time reversal keeps every level twofold, so no band's spins are split.", "The remaining notes are on the crystal's structure and ground state.", "Nearly all the compounds of Fr from which the hull is built are copies of like elements' compounds, so a missing competing phase is likelier than usual.", "The gap in r²SCAN+rVV10 is typically 20 to 30% too narrow, by our tests."], "structure": {"cell": {"a": 4.735, "c": 11.801}, "sites": [["Fr", "1a", 0, 0, 0], ["Fr", "2d", "1/3", "2/3", 0.2984], ["H", "2d", "1/3", "2/3", 0.8504], ["Br", "1b", 0, 0, 0.5]], "relaxed_in": "r²SCAN+rVV10", "starting_structure": "a guess, made by putting other elements into another crystal's structure, with its cell estimated from like compounds, by learned potentials and a fit to DFT's volumes"}, "values": {"r²SCAN_gap_without_the_coupling_eV": 2.71, "r²SCAN_gap_with_the_coupling_eV": 2.69, "valence_top_at": "M", "conduction_bottom_at": "Γ", "valence_spin_splitting_meV": 0, "valence_spin_splitting_coefficient_α_eV_Å": 0, "conduction_spin_splitting_meV": 0, "conduction_spin_splitting_coefficient_α_eV_Å": 0}, "ground_state": {"method": "r²SCAN+rVV10", "program": "dft", "energy_above_hull_meV_per_atom": 30, "magnetic_order": "none"}, "notes_on_the_results": {"notes": ["Without the coupling, neither edge is a threefold level that lies clear of the other bands, so no split-off energy is given."]}, "run_times": {"this_property": ["r²SCAN single point, 2 runs (6 atoms): 9 s (50 k-points) and 17 s (243 k-points) on 4 vCPUs (Intel Xeon).", "r²SCAN single point with band energies, 2 runs (6 atoms, 50 k-points): 12 s (bands at 19 k-points) and 17 s (bands at 52 k-points) on 4 vCPUs (Intel Xeon).", "r²SCAN+SOC single point with band energies (6 atoms, 50 k-points, with a search for the band edges over many further k-points): 65 s on 16 vCPUs (Intel Xeon).", "Together these used 21 vCPU-minutes."]}}